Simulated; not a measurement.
{"formula": "NiUO4", "space_group": "Imma", "property": "Bader charges", "method": {"name": "r²SCAN+U (U = 2.4 eV on Ni and 1 eV on uranium), with Bader's analysis of the density", "program": "our DFT code", "known_error": "In our tests on over 100 crystals, our DFT code's and VASP's mean charges of an element differed by 0.01 e in the median, and by about 0.3 e at most, in perchlorates, where our DFT code's match a calculation with all the electrons."}, "notes": ["A Bader charge is not an oxidation state: in a salt it's usually smaller, and in an alloy it also counts how the atoms share the space.", "Our own script averages the atoms' charges, and gives any maximum of the density on a bond between two like atoms of a non-metal or metalloid to those atoms.", "The values leave out spin–orbit coupling.", "The remaining notes are on the crystal's structure and ground state.", "In our tests on oxides of divalent Mn or Ni, the gap in r²SCAN with a U was mostly too narrow, by up to 1.8 eV.", "With spin–orbit coupling a gap in r²SCAN+U is usually too narrow, so it needn't be nearer the real one than the gap without.", "r²SCAN+U can choose the wrong magnetic order, or give one to a crystal that really has none."], "structure": {"cell": {"a": 6.489, "b": 6.899, "c": 6.498}, "sites": [["Ni", "4a", 0, 0, 0], ["U", "4e", 0, 0.25, 0.4663], ["O", "8h", 0, 0.0245, 0.6951], ["O", "8i", 0.1975, 0.25, 0.0308]], "relaxed_in": "r²SCAN+U (U = 2.4 eV on Ni and 1 eV on uranium)", "starting_structure": "a calculated one from the Open Quantum Materials Database"}, "values": {"mean_charges_e": {"Ni": 1.41, "U": 3.03, "O": -1.11}, "mean_basin_volumes_Å3": {"Ni": 9.3, "U": 14.0, "O": 12.4}}, "ground_state": {"method": "r²SCAN+U", "program": "our DFT code", "energy_above_hull_meV_per_atom": 10, "magnetic_order": "antiferromagnetic"}, "run_times": {"this_property": ["Our DFT code, r²SCAN+U single point with Bader charges (24 atoms, 128 k-points, spin-polarised): 83 s on 16 vCPUs (AMD EPYC)."]}}